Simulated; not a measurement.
{"formula": "Rb2TeSe2", "space_group": "Cmc2_1", "property": "Pockels effect", "method": {"name": "r²SCAN perturbation theory for χ⁽²⁾, the Raman tensors and the Born charges, and r²SCAN+rVV10 finite displacements for the vibrations at Γ, in a clamped cell at 0 K and at low optical frequency", "program": "The DFT code, with our own scripts for combining those by Veithen, Gonze and Ghosez's formula", "known_error": "In our tests on three crystals whose gaps in r²SCAN are under 1.5 eV, CdSe's r was 0.9 times the measured one, GaAs's 1.4 times, and CuCl's had the wrong sign."}, "notes": ["r is in Voigt's notation, with x, y and z along a, b and c. Symmetry gives the entries that aren't listed, and all change sign in the inverted crystal.", "Each largest value is over all polarisations of the light and directions of the field. The field's sense, which isn't given, is the one that makes r positive, and its parts' signs follow that.", "A field E changes the refractive index n by −n³rE/2.", "A direction in square brackets is a lattice vector's.", "The values leave out spin–orbit coupling.", "The remaining notes are on the crystal's structure and ground state.", "Without spin–orbit coupling, a narrow gap in r²SCAN+rVV10 of a compound of Sb, Te, Hg or Tl can be too wide as well as too narrow."], "structure": {"cell": {"a": 7.917, "b": 10.927, "c": 7.972}, "sites": [["Rb", "4a", 0, 0.0767, 0], ["Rb", "4a", 0, 0.3996, 0.2], ["Te", "4a", 0, 0.279, 0.6419], ["Se", "8b", 0.2544, 0.1609, 0.3386]], "relaxed_in": "r²SCAN+rVV10", "starting_structure": "a calculated one from the Materials Cloud three-dimensional crystals database, as copied in the data set Massive Atomic Diversity"}, "values": {"largest_r_pm_per_V": 54.9, "largest_n3r_pm_per_V": 1180, "largest_n3r_over_the_permittivity_along_the_field_pm_per_V": 101, "of_the_largest_r": {"light_polarised": "at θ = 42° from z and φ = 0° from x", "field": "along [101]", "electrons_part_pm_per_V": 36.2, "ions_part_pm_per_V": 18.7, "clamped_permittivity_along_the_field": 12.0, "vibrations_that_give_most": [{"frequency_cm-1": 184, "part_pm_per_V": 9.27, "kinetic_energy": "60% on Se and 40% on Te"}, {"frequency_cm-1": 195, "part_pm_per_V": 6.43, "kinetic_energy": "68% on Se and 32% on Te"}]}, "of_the_largest_n3r_over_the_permittivity": {"light_polarised": "at θ = 48° from z and φ = 0° from x", "field": "at θ = 31° from z and φ = 0° from x", "refractive_index": 2.792, "r_pm_per_V": 52.7, "electrons_part_pm_per_V": 34.6, "ions_part_pm_per_V": 18.1, "clamped_permittivity_along_the_field": 11.4, "vibrations_that_give_most": [{"frequency_cm-1": 195, "part_pm_per_V": 7.58, "kinetic_energy": "68% on Se and 32% on Te"}, {"frequency_cm-1": 184, "part_pm_per_V": 6.89, "kinetic_energy": "60% on Se and 40% on Te"}]}, "r_pm_per_V": {"r33": 43.3, "r51": 38.6, "r13": 34.3, "r42": 2.61, "r23": 2.4}, "electrons_parts_pm_per_V": {"r33": 28.3, "r51": 25.8, "r13": 22.1, "r42": 1.19, "r23": 2.35}, "ions_parts_pm_per_V": {"r33": 14.9, "r51": 12.8, "r13": 12.2, "r42": 1.42, "r23": 0.05}, "refractive_indices_for_light_polarised": {"along a": 2.894, "along b": 1.908, "along c": 2.679}}, "ground_state": {"method": "r²SCAN+rVV10", "program": "dft", "energy_above_hull_meV_per_atom": 0, "magnetic_order": "none"}, "notes_on_the_results": {"notes": ["The electrons' response keeps r²SCAN's own gap, which is about 1.1 eV on its k-mesh, though a mesh can miss the band edges. The cell is clamped, as above its acoustic resonances, so the part that a piezoelectric strain adds is left out.", "The product n³r is largest for about the same light and field as r."]}, "run_times": {"this_property": ["r²SCAN DFPT Raman tensors and χ⁽²⁾ with their ground state (10 atoms, 48 k-points, 6×6×6 k-mesh for the density and further k-points of its own for the field's response): 17 min on 16 vCPUs (Intel Xeon).", "r²SCAN+rVV10 finite-difference Γ-point phonons with their ground state (10 atoms, 60 k-points): 72 s on 16 vCPUs (AMD EPYC).", "r²SCAN DFPT permittivity and Born charges with their ground state (10 atoms, 60 k-points, 240-point k-mesh for the density and further k-points of its own for the field's response): 60 s on 16 vCPUs (AMD EPYC).", "Together these used 5.1 vCPU-hours."]}}